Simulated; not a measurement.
{"formula": "Ni2FeGa", "space_group": "P4/mmm", "property": "plasma frequency and Fermi velocity", "method": {"name": "r²SCAN", "program": "The DFT code and BoltzTraP2 26.3.1", "known_error": "In our tests on 28 metals, its plasma frequencies missed the measured ones by 13% in the median and were mostly too high, most of all in the magnets Fe and FeSn, at 1.7 and 2.6 times the measured."}, "notes": ["BoltzTraP2 interpolated the bands from 385 irreducible k-points. The sums over the Fermi surface are at 300 K, without spin–orbit coupling. The plasma frequency is Drude's, unscreened. All electrons are taken to have one mean free path λ, which isn't calculated. Correlations that make electrons heavier are left out.", "These are the figures of the magnetic order that is given, and can change much with that order.", "The remaining notes are on the crystal's structure and ground state.", "r²SCAN puts the magnetic metals Cr, Fe and Co too low in energy beside many of their compounds, so one that has been made can seem unstable, most of all where that element is among its competing phases.", "r²SCAN can give a metal moments that are too large, or that the real one lacks, and can choose the wrong order."], "caution": "The crystal's structure or ground state is in some doubt; see the notes after the results.", "structure": {"cell": {"a": 3.698, "c": 3.412}, "sites": [["Ni", "2e", 0, 0.5, 0.5], ["Fe", "1a", 0, 0, 0], ["Ga", "1c", 0.5, 0.5, 0]], "relaxed_in": "r²SCAN", "starting_structure": "a calculated one from the Open Quantum Materials Database"}, "values": {"plasma_frequency_eV": 5.29, "rms_fermi_velocity_1e5_m_per_s": 5.74, "resistivity_times_mean_free_path_1e-16_ohm_m2": 11.3, "lowest_plasma_frequency_eV": 5.25, "highest_plasma_frequency_eV": 5.31, "resistivity_times_mean_free_path_along_best_axis_1e-16_ohm_m2": 9.43, "resistivity_times_mean_free_path_along_worst_axis_1e-16_ohm_m2": 12.5, "spin_polarisation_of_current_percent": 63}, "ground_state": {"method": "r²SCAN", "program": "dft", "energy_above_hull_meV_per_atom": 50, "magnetic_order": "ferromagnetic"}, "notes_on_the_results": {"notes": ["The plasma frequency is 5.31 eV in the ab plane and 5.25 along c, with a root mean square of 5.29.", "The resistivity times λ is 12.5 × 10⁻¹⁶ Ω m² in the ab plane and 9.43 along c, with a harmonic mean of 11.3.", "The mean plasma frequency is 4.77 eV for the majority spin and 2.28 eV for the minority spin, which add in squares. In these sums the two spins have 0.18 and 0.20 states per eV and atom, with root-mean-square velocities of 7.62 and 3.37 × 10⁵ m/s. With one relaxation time, the current's spin polarisation is 63%, in favour of the majority spin.", "The remaining notes are on the crystal's structure and ground state.", "Another structure of this formula, one built by analogy with a form of Ni₂MnGa, in space group I4/mmm, lies 25 meV per atom below the crystal."]}, "run_times": {"this_property": ["r²SCAN single point with band energies (4 atoms, 4,394 k-points, bands at 150 k-points, spin-polarised): 51 s on 4 vCPUs (Intel Xeon).", "r²SCAN single point with band energies, 2 runs (4 atoms, 4,394 k-points, spin-polarised): 17 s (bands at 385 k-points) and 17 s (bands at 320 k-points) on 16 vCPUs (Intel Xeon).", "BoltzTraP2, band interpolation and Boltzmann transport, 2 runs (4 atoms, 8 bands): 18 s (385 irreducible k-points) and 20 s (150 irreducible k-points) on 4 vCPUs (AMD EPYC).", "Together these used 15 vCPU-minutes."]}}